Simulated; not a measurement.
{"film": "amorphous In–W oxide (In:W = 5:1)", "defect": "one added H", "series": "Added H atoms in amorphous In–W oxide (In:W = 5:1), from site to site", "method": "Plane-wave PAW DFT in our DFT code, at the one k-point (¼, ¼, ¼) and at the film's own fixed lattice. r²SCAN found the structures, with the middle of a smooth cutoff at 330 eV in the searches and then at 540 eV. HSE06, DD-PBE0 and HISS are single points at those structures, at 510 eV. DD-PBE0 has 1/ε∞ = 0.258 of exact exchange, by the film's calculated ε∞, and HISS is a double range-separated hybrid. An even number of electrons was relaxed without spin, and then tested for a lower magnetic state in r²SCAN, but in the hybrids' single points only at saddles with a narrow gap, and where W has about a fifth or more of r²SCAN's highest filled level. \"HSE06, relaxed\" is no single point, but has each structure converged again in HSE06. At each charge DFT relaxed starting structures about the site, and for a full shell that stayed there a learned potential proposed more. The lowest form at the site was taken, which needn't be the lowest in the cell. Where hops were searched, it then settled, step by step, into any lower minimum that it reaches with its electrons kept, either over less than 0.2 eV or, if that minimum is no hop away, by a way no higher than its lowest hop. Values are for the settled form unless they say otherwise. No search was made for single electrons on one or two W ions, which r²SCAN may not hold. H was searched throughout one sphere, of radius 3.5 Å about an O, so its forms lie at different places. At +1 it's a hydroxyl. At −1 it was searched as H⁻ on metal, and separately as a hydroxyl beside two electrons that metals trap within 4.2 Å of the H, and a level takes the lower of those in each method unless it says otherwise. That second search mostly began by drawing two metals together as the O between them made way, or by making room for a lone pair on any Sn, Sb or Ge. It had no learned potential, hops or settling, so how fast its form arises is unknown, and charge 0 wasn't started from it. A formation energy has the Fermi level at the conduction edge, counts O from ½O₂ and H from ½H₂ at rest, and has Kumagai and Oba's correction for a charge's images. A level (q/q′) is the Fermi level at which those charges tie. Levels are counted from the same method's conduction edge in the perfect cell, with its atoms at rest, so a negative one is in the gap and a positive one in the band. That edge is at Γ, from a 2×2×2 mesh. Electrons that spread over more than a quarter of the atoms are the band's, and give no value. Atoms' shares and charges, lengths and harmonic wavenumbers are r²SCAN's. A free energy adds the ideal gas and three modes for each atom that comes or goes, and no other change in the film's vibrations or edges. To see whether the glass itself had relaxed, each full shell's form was undone, with any missing O put back in the best of up to 25 holes. A form one hop away wasn't, and may include such a gain. It's the end of one of the lowest few hops, and others may end lower. A metal counts as bonded to O and to H within 2.65 and 2.45 Å for In and 2.55 and 2.25 Å for W. A bond to O is broken or made if it passes that by 0.15 Å on both sides. Coordinates are in Å from the O, the vacant site, the H or the middle of two H.", "film's_making": "The film is modelled by 6 cubic and periodic cells of 165 atoms, with no surface and no hydrogen of their own. They're fully oxidised (In at +3, W at +6), so no cation dopes them, and they have no carriers. A learned potential cooled each from a melt, at 30 K/ps from 1,900 to 700 K, at no pressure. Its cations began mixed at random, and cells so small can't show whether they would separate. r²SCAN relaxed the cells to zero pressure, though a cube keeps a shear stress, mostly of 1 to 2 GPa, and aged them: it put a vacancy (neutral, and +2) or a proton at each O, or a hydride beside each metal atom, relaxed, undid that and relaxed again, and kept forms that were over 0.04 eV lower with no O–O or metal–metal bond. A wider search can still find lower ones. A sputtered or ALD film isn't made so, and its structure may differ.", "known_errors": "A random sample of defects was repeated, across some tens of amorphous oxides of In or Sn with various other cations. At the same structures, 34 r²SCAN levels differed in VASP by 0.03 eV, and 70 formation energies by 0.05 (root mean squares; 2 and 4% of the gap). From each method's conduction edge, 136 levels lay on average 0.53 eV higher in r²SCAN than in the RPA with G₀W₀'s edge, and 0.38 higher in HSE06 (20 and 14% of G₀W₀'s gap). DD-PBE0's and HISS's differed from the RPA's by 2 and 4% of it (root mean squares), though their gaps are 19 and 23% wider. None of those was a one-electron level, or that of a hydroxyl's own search. At 16 sites in ten oxides with other cations than In, Ga and Zn, about 50% more starts were added to r²SCAN's search for a hydroxyl at −1. Fourteen kept their energy within 0.05 eV. One came out 0.09 eV higher, and one 0.74 lower, which lowers its level by about a third of r²SCAN's gap. The following tests are of the same methods in amorphous In–Ga–Zn oxides. At 34 sites r²SCAN's search was repeated with twice the effort and another seed. Of their 60 forms, 49 kept their energy within 0.05 eV. Seven came out lower, by up to 0.4 eV (about 30% of r²SCAN's gap), and four higher, by up to 0.75. Forms in five compositions were relaxed again in cells eight times as large, in r²SCAN at the lower cutoff and with no new search. Some bare vacancies then gave their electrons to the band, and fell by 0.4 to 1.5 eV (30% of r²SCAN's gap or more), so the small cell can hold forms that a film wouldn't. They were all three neutral ones whose filled level lay within 0.3 eV of the conduction edge, three of 13 from there to 0.7, and seven of nine at +1 within 0.6, but none of 13 deeper forms. With electrons kept at the defect, 39 levels moved by 0.05 eV (root mean square; 4% of that gap), and 81 formation energies by 0.06, but 20 others, in which more than five atoms move over 0.5 Å, by 0.18 (15%). Those tests were made before the hydroxyl was searched at −1. With about twice the starts its energy stayed within 0.05 eV at 17 of 24 sites, fell at six, by up to 0.3 eV (about 25% of r²SCAN's gap), and rose at one, by 0.4. A site then also starts from the whole cell's other minima, which lowered about one in eight, by a median of 0.3 eV and up to 1.2. Others may be missed by as much. In cells eight times as large, 20 forms with two electrons trapped beside one H were relaxed again too. Five of the nine whose filled level lay over r²SCAN's conduction edge or within 0.3 eV of it gave them to the band, but none of 11 deeper ones. With their electrons kept, their levels moved by 0.05 eV (root mean square; 3% of r²SCAN's gap). With the hydroxyl, 13 r²SCAN levels differed in VASP by 0.02 eV (2% of the gap), and 11 lay on average 0.57 eV over the RPA's, HSE06's 0.36 over, DD-PBE0's 0.04 under and HISS's 0.06 over (19, 12, 1 and 2% of G₀W₀'s gap). The correction for images puts its whole charge at the H, which by a model of two point charges lowers its level by about 0.02 eV.", "lab_check": "Nothing that this method gives for defects in this film has been checked against measurements. Against six measured amorphous oxides with Sn or Mg, HSE06's gaps were on average 31% too narrow, and HISS's and DD-PBE0's 12 and 15% off (root mean squares). What follows is of the same method in oxides of In, Ga and Zn alone. We found no measured thermodynamic level or formation energy of this defect in an amorphous film, so those and their trends with composition are unchecked. r²SCAN and HSE06 make H a shallow donor in crystalline ZnO, In₂O₃ and β-Ga₂O₃, as H or muonium is observed to be, while DD-PBE0 and HISS put its (+1/−1) level 0.3 eV under β-Ga₂O₃'s conduction edge. In dense amorphous InGaZnO₄ each method makes the lowest H⁺ stabler than the lowest H⁻ up to the conduction edge, in all eight cells, and in HSE06 no neutral atom was stable at any of 58 sites, as measured carriers and muons imply. A hydroxyl beside two trapped electrons, which was searched after that check, is stabler than the cell's lowest H⁺ at the edge in one of them in DD-PBE0 and HISS, and in none in r²SCAN or HSE06. With no bar set, H⁻'s filled level there (at the 50 or so sites where it stood out from the valence band) was on average 27% shallower in HSE06 than a measured state that grows with H but may be OH's, and 3 to 6% deeper in HISS and DD-PBE0. Five of hydrogen's harmonic wavenumbers in crystalline ZnO and In₂O₃ were 5.3% from measured ones in r²SCAN (root mean square, with the stretches' anharmonicity taken out), which just misses our bar of 5%. HSE06's gap of amorphous InGaZnO₄ is 21% under measured ones, and DD-PBE0's and HISS's are 8 to 9% over.", "cell": {"atoms": "In50 W10 O105", "side_Å": 13.13, "film's_density_g/cm³": 6.73}, "site": "cell 3, site 161, an O that was chosen at random, apart from its cell's others", "cell's_gap_eV": {"r²SCAN": 1.88, "HSE06": 2.87, "DD-PBE0": 3.65, "HISS": 3.78, "HSE06, relaxed": 2.92}, "calculated_static_permittivity_in_the_correction": 15.1, "charges": [{"charge": "+1", "starting_structures": "51, of which 5 went to another place or bonding", "hydrogen_is": "a hydroxyl", "hydrogen": [{"nearest_O_Å": 0.998, "next_O_Å": 1.64, "between_those_O_Å": 2.62, "Bader_charge_e": 0.62}], "from_the_chosen_site_Å": 3.43, "film's_change": {"furthest_move": "In by 0.48 Å", "bonds_broken": "1 In–O", "bonds_made": "1 In–O"}, "H's_wavenumbers_cm⁻¹": [3065, 1151, 952], "formation_energy_eV": {"r²SCAN": -0.65, "HSE06": -0.43, "DD-PBE0": -0.08, "HISS": -0.07, "HSE06, relaxed": -0.4}, "of_which_the_images'_correction_in_r²SCAN_eV": 0.08, "to_add_for_a_free_energy_eV": {"for its H, against 0.05 bar of H₂": {"250 °C": 0.56}}}, {"charge": "0", "searched_without": "any start from the hydroxyl beside trapped electrons, which with one electron may be a form too, and the lowest", "starting_structures": "2, of which 1 gave electrons to the conduction band", "hydrogen_is": "H on metal", "hydrogen": [{"nearest_O_Å": 1.917, "its_metals": "In at 1.92 Å (5 O), In at 2.39 Å (6 O)", "Bader_charge_e": -0.13}], "from_the_chosen_site_Å": 2.89, "film's_change": {"furthest_move": "In by 0.44 Å", "bonds_broken": "1 In–O", "bonds_made": "1 In–O"}, "formation_energy_eV": {"r²SCAN": 2.13}}, {"charge": "−1", "searched_as": "H⁻ on metal", "starting_structures": "45, of which 8 went to another place or bonding and 4 gave electrons to the conduction band", "hydrogen_is": "H on metal", "hydrogen": [{"nearest_O_Å": 2.499, "its_metals": "In at 1.92 Å (5 O), In at 2.05 Å (5 O)", "Bader_charge_e": -0.46}], "from_the_chosen_site_Å": 2.72, "film's_change": {"furthest_move": "O by 0.63 Å", "move_over_0.5_Å": "1 O", "bonds_broken": "1 In–O", "bonds_made": "1 In–O"}, "H's_wavenumbers_cm⁻¹": [1221, 1015, 640], "highest_filled_Kohn–Sham_level_with_over_8%_on_H,_where_near_or_over_the_valence_edge_eV": {"r²SCAN": -1.74, "HSE06": -2.57, "DD-PBE0": -3.34, "HISS": -3.35, "HSE06, relaxed": -2.55}, "formation_energy_eV": {"r²SCAN": 0.7, "HSE06": 0.7, "DD-PBE0": 0.34, "HISS": 0.45, "HSE06, relaxed": 0.68}, "of_which_the_images'_correction_in_r²SCAN_eV": 0.07, "to_add_for_a_free_energy_eV": {"for its H, against 0.05 bar of H₂": {"100 °C": 0.29, "250 °C": 0.41}}}, {"charge": "−1", "searched_as": "a hydroxyl beside two trapped electrons", "starting_structures": "87, of which 21 went to another place or bonding, 15 gave electrons to the conduction band and 5 trapped their charge elsewhere in the film", "hydrogen_is": "a hydroxyl", "hydrogen": [{"nearest_O_Å": 0.986, "next_O_Å": 1.65, "between_those_O_Å": 2.63, "nearest_O's_metals": "In at 2.10 Å (5 O), In at 2.23 Å (6 O)", "Bader_charge_e": 0.61}], "trapped_electrons": {"of_the_highest_filled_level": "In with 3 O has 28% (and gains 0.85 e), In with 4 O has 9% (and gains 0.23 e)", "closest_of_those_metals": "In–In at 2.92 Å, against 4.11 in the perfect film"}, "from_the_chosen_site_Å": 3.37, "film's_change": {"furthest_move": "In by 1.47 Å", "move_over_0.5_Å": "4 In and 8 O", "bonds_broken": "8 In–O", "bonds_made": "7 In–O and 1 W–O"}, "atoms_within_3.5_Å_xyz": "H 0.00 0.00 0.00; O -0.18 0.43 -0.87; O 0.15 -0.67 1.50; In 1.66 0.45 -1.87; In -2.22 -0.20 -1.52; In -1.63 0.35 2.20; O -1.64 -2.17 -0.83; W 1.80 -0.21 2.44; In -0.88 -2.70 1.14; O -3.02 0.38 0.50; O 2.07 2.36 -0.97; O 2.71 1.10 1.68; O 0.41 1.17 3.24; O 2.45 -1.75 1.75", "H's_wavenumbers_cm⁻¹": [3265, 1190, 780], "trapped_electrons'_Kohn–Sham_level_eV": {"r²SCAN": -0.83, "HSE06": -1.36, "DD-PBE0": -2.08, "HISS": -1.81, "HSE06, relaxed": -1.37}, "formation_energy_eV": {"r²SCAN": -0.44, "HSE06": -0.61, "DD-PBE0": -0.95, "HISS": -0.84, "HSE06, relaxed": -0.62}, "of_which_the_images'_correction_in_r²SCAN_eV": 0.05, "relaxed_at_+1,_in_r²SCAN_at_the_lower_cutoff": {"over_the_form_given_at_+1_eV": 0.0, "film's_furthest_atom_from_its_first_place_Å": 0.93}}], "level_(+1/−1)_from_the_conduction_edge_eV": {"r²SCAN": 0.1, "HSE06": -0.09, "DD-PBE0": -0.44, "HISS": -0.38, "HSE06, relaxed": -0.11}, "that_level_with_each_form_at_−1_eV": {"searched as H⁻ on metal": {"r²SCAN": 0.68, "HSE06": 0.56, "DD-PBE0": 0.21, "HISS": 0.26, "HSE06, relaxed": 0.54}, "searched as a hydroxyl beside two trapped electrons": {"r²SCAN": 0.1, "HSE06": -0.09, "DD-PBE0": -0.44, "HISS": -0.38, "HSE06, relaxed": -0.11}}, "stable_charge_at_the_conduction_edge,_before_any_hop": {"r²SCAN": "+1", "HSE06": "−1", "DD-PBE0": "−1", "HISS": "−1", "HSE06, relaxed": "−1"}, "those_methods_agree_on_it": false, "notes": ["At charge 0, in relaxed HSE06, the electrons lie in the conduction band, so there is no value.", "At charge 0, the program warns of gap_may_close in relaxed HSE06.", "At charge 0, relaxing in HSE06 led to another structure, with a move of 1.5 Å, so that has no value."], "note_on_the_runs": "A run of rough relaxations has up to four, with the time of all and the steps of the longest.", "run_times": ["rough r²SCAN relaxations of a search, in our DFT code, 55 runs (165 to 166 atoms): 64 to 1,825 s each on 4 vCPUs (AMD EPYC, AMD EPYC 9755, Intel Xeon).", "relaxations with a learned potential, and not DFT, 2 runs (166 atoms): 7 to 8 s each on one shared H100.", "r²SCAN relaxation and single point, in our DFT code, 8 runs (165 to 166 atoms): 229 to 962 s each on 8 vCPUs (AMD EPYC, AMD EPYC 9755, Intel Xeon).", "single points in HSE06, DD-PBE0, HISS, with the search for lower states, in our DFT code, 5 runs (165 to 166 atoms): 44 to 111 s each on one H100.", "HSE06 relaxation and single point, in our DFT code, 5 runs (165 to 166 atoms): 24 to 77 s each on one H100.", "r²SCAN force constants by finite differences, in our DFT code, 3 runs (166 atoms): 266 to 557 s each on 8 vCPUs (AMD EPYC, AMD EPYC 9755).", "the molecule H₂ in each method, in our DFT code (2 atoms): 44 s on one H200.", "single points in r²SCAN, HSE06, DD-PBE0, HISS, with the search for lower states, in our DFT code (165 atoms): 134 s on one H100.", "single points in HSE06, with the search for lower states, in our DFT code (165 atoms): 40 s on one H100."]}